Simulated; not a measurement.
{"formula": "Ba3Ag2S4", "space_group": "C2/m", "property": "electronic permittivity and Born charges", "method": {"name": "HSE06 perturbation theory, with the ions held, on the structure from r²SCAN+rVV10", "program": "dft", "known_error": "In our tests of HSE06 on 19 crystals without moments, the electronic permittivity was typically 2% from the measured one, and at worst 35% too low."}, "notes": ["The indices and the reflectance, at normal incidence, hold well below the gap and above the vibrations, and the polarisability is by Clausius and Mossotti's relation. A single permittivity is a mean over directions, and the single index and the reflectance follow from the mean electronic permittivity. The principal indices are listed lowest first, and the birefringence is their spread.", "Tensors have x along a and y in the plane of a and b, and a Born tensor is that of the atom at its site's listed position, with a row for each direction of the field. An element's sites are numbered in the structure's order.", "The structure's stability wasn't tested in HSE06.", "The remaining notes are on the crystal's structure and ground state.", "r²SCAN+rVV10 puts Cu's and Ag's filled d levels too high, so such a compound's gap is typically 0.6 to 1.1 eV too narrow, and can close."], "caution": "Some of these results are doubtful; see the notes after them.", "values": {"electronic_permittivity": 5.42, "refractive_index": 2.33, "principal_refractive_indices": [2.311, 2.335, 2.338], "birefringence": 0.026, "reflectance_below_the_gap": 0.159, "electronic_polarisability_Å3_per_formula_unit": 33.5, "electronic_permittivity_tensor": [[5.45, 0, 0.01], [0, 5.46, 0], [0.01, 0, 5.34]], "born_charges_e": [{"site": "Ag", "mean": 0.96, "tensor": [[0.94, 0, 0], [0, 1.15, 0], [0.01, 0, 0.79]]}, {"site": "Ba1", "mean": 2.59, "tensor": [[2.27, 0, 0.51], [0, 2.57, 0], [0.38, 0, 2.92]]}, {"site": "Ba2", "mean": 2.83, "tensor": [[2.95, 0, -0.06], [0, 2.76, 0], [0.03, 0, 2.77]]}, {"site": "S1", "mean": -2.56, "tensor": [[-2.54, 0, -0.12], [0, -2.76, 0], [-0.14, 0, -2.4]]}, {"site": "S2", "mean": -2.52, "tensor": [[-2.49, 0, -0.07], [0, -2.44, 0], [-0.09, 0, -2.62]]}]}, "structure": {"cell": {"a": 14.461, "b": 4.246, "c": 9.272, "beta": 124.04}, "sites": [["Ag", "4i", 0.3161, 0, 0.625], ["Ba", "2a", 0, 0, 0], ["Ba", "4i", 0.3662, 0, 0.278], ["S", "4i", 0.0833, 0, 0.4015], ["S", "4i", 0.32, 0, 0.9065]], "relaxed_in": "r²SCAN+rVV10", "starting_structure": "a calculated one from the Alexandria database"}, "ground_state": {"method": "r²SCAN+rVV10", "program": "dft", "energy_above_hull_meV_per_atom": 10, "magnetic_order": "none"}, "notes_on_the_results": {"notes": ["Those differ slightly, which adds to the error of any difference between the runs, and can by itself fail a check.", "The field's k-mesh was a little too coarse. So HSE06's response is corrected by two thirds of the change that r²SCAN shows from that mesh to a converged one, since HSE06's electronic permittivity changed by about that share in our tests. Uncorrected, the mean electronic permittivity is 5.30."]}, "run_times": {"this_property": ["HSE06 single point (9 atoms, 24 k-points): 6 s on 16 vCPUs (AMD EPYC).", "HSE06 DFPT permittivity and Born charges with their ground state (9 atoms, 24 k-points): 8.7 min on 16 vCPUs (AMD EPYC).", "r²SCAN DFPT permittivity and Born charges with their ground state (9 atoms, 24 k-points): 26 s on 16 vCPUs (Intel Xeon).", "r²SCAN DFPT permittivity and Born charges with their ground state (9 atoms, 81 k-points, further k-points of its own for the field's response): 24 s on 16 vCPUs (AMD EPYC).", "Together these used 2.6 vCPU-hours."]}}